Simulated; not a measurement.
{"formula": "BaMg2P2", "space_group": "P-3m1", "property": "self-trapping of a carrier as a small polaron", "of": {"carrier": "hole"}, "method": {"name": "r²SCAN+rVV10 supercell at one k-point, searched from several distortions in PBEsol, with the carrier's self-interaction avoided by taking its energy from an orbital of the distorted, neutral cell and its forces from a run with a twentieth of it", "program": "VASP 6.6.1, with our DFT code for the permittivities", "known_error": "In 34 cases in oxides and halides, of which only three were free holes, it agreed with measurement on whether a carrier traps itself."}, "notes": ["A starting distortion around a single atom was calculated for P, and for no other element.", "The remaining notes are on the crystal's structure and ground state.", "The gap in r²SCAN+rVV10 is typically 20 to 30% too narrow, by our tests."], "values": {"trapping_energy_eV": 0.0}, "structure": {"cell": {"a": 4.354, "c": 7.581}, "sites": [["Ba", "1a", 0, 0, 0], ["Mg", "2d", "1/3", "2/3", 0.3772], ["P", "2d", "1/3", "2/3", 0.7231]], "relaxed_in": "r²SCAN+rVV10", "starting_structure": "a calculated one from the Materials Project"}, "ground_state": {"method": "r²SCAN+rVV10", "program": "our DFT code", "energy_above_hull_meV_per_atom": 0, "magnetic_order": "none"}, "notes_on_the_results": {"notes": ["The supercell has 50 atoms, and its images lie 10.7 Å apart. In that cell, at one mean-value k-point, away from Γ, VASP relaxed one starting distortion with PBEsol, in which it never bound the hole, and then that one with r²SCAN+rVV10. In r²SCAN+rVV10, at that k-point, the undistorted cell's highest filled orbital is 89% on P and 6% on Mg, counting only what lies within spheres about the atoms.", "No self-trapped hole was found. From the likeliest starting structure it spread too far to count as localised in both functionals, even when the forces that it exerts on the atoms were artificially increased. So the trapping energy is given as 0. A large polaron, wider than the cell, isn't ruled out."]}, "run_times": {"this_property": ["Our DFT code, r²SCAN single point, 2 runs (5 atoms): 5 s (81 k-points) and 7 s (375 k-points) on 4 vCPUs (AMD EPYC).", "Our DFT code, r²SCAN single point with band energies, 3 runs (5 atoms, 81 k-points): from 4 s (bands at 12 k-points) to 7 s (bands at 68 k-points) on 4 vCPUs (AMD EPYC), summing to 17 s.", "Our DFT code, r²SCAN DFPT Γ-point phonons, permittivity and Born charges with their ground state (5 atoms, 144 k-points, further k-points of its own for the field's response): 20 s on 16 vCPUs (AMD EPYC).", "pydefect, finite-size charge corrections, 2 runs: 2 to 3 s each on 4 vCPUs (AMD EPYC)."]}}